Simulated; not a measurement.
{"material": "VIr on GaSb(110)", "family": "metallic compounds on III–V and II–VI semiconductors", "design": {"semiconductor": "GaSb", "face": "(110)", "contact": "VIr"}, "name": "VIr on GaSb(110)", "semiconductor": "GaSb", "semiconductor_face": "(110)", "contact": "VIr", "contact_structure": "relaxed from COD 2310206", "contact_space_group": "Cmmm", "spin": "none, so any magnetic order is left out", "terminating_element": null, "segregated_element": null, "method": "Periodic cells of alternating semiconductor and contact, each with two interfaces and its own orientation of the contact, which takes the strain. The learned potential PET-MAD chose each cell's endings and arrangement. Our DFT code then relaxed all but the semiconductor's middle in r²SCAN (PAW, 480 eV). A barrier joins r²SCAN's Fermi level to the bulk's HSE06 band edges through the electrostatic potential in that middle, with spin–orbit coupling in the valence edge. It and the interface energy are means of the cell's two interfaces. The interface energy is against the bulk semiconductor and the strained contact, whose strain energy is the learned potential's, at the chemical potentials given, which are in the middle of any range that is left free, and against the pure element for any added atoms. That with no reservoir has each cell at the potentials that favour it least, of those that the two crystals allow. A relaxation has settled once its forces are under 0.12 eV/Å and the next step promises under 0.03 eV, or once they are under 0.35 eV/Å and two steps have gained under 0.03 eV.", "check_against_measurements": {"summary": "This method failed its comparison with measurements on such contacts. Against 47 published barriers of cleanly laid contacts on III–V crystals, nearly all pure metals and two on an antimony-covered face, it was 0.30 eV off (root mean square), and 0.19 eV too low on average. The difference between two contacts on one crystal was 0.22 eV off, which is worse than the 0.17 eV of predicting none, though the difference between two semiconductors under one metal did beat that. These compounds, the ordered alloys and interface energies are unchecked. So these values are this method's, and aren't known to be a real contact's.", "properties": {}}, "notes": ["every interface is clean and at 0 K; the search lets the outer 3 to 4 Å of each crystal mix, which for a reactive metal can take up most or all of the contact, as that may be only 11 Å thick", "the search is short and can miss the lowest arrangement, and the barriers have no image lowering or band bending", "the k-mesh is shifted to leave out the zone's centre, so states at a band's very edge aren't sampled; a negative barrier means that the Fermi level lies in the band, and its size is rough", "VASP supplied the band edges' small steps from the k-mesh to the true extrema, and the spin–orbit shift"], "caution": "Some of these results are doubtful; see the notes after them.", "electron_barrier_eV": 0.44, "hole_barrier_eV": 0.1, "hse06_band_gap_eV": 0.54, "interface_energy_J_per_m2": 1.07, "interface_energy_with_no_reservoir_J_per_m2": 1.59, "values_are": "means over the cells", "cells_without_a_result": 0, "barrier_standard_error_eV": 0.07, "barrier_standard_error_is": "from the 0.14 eV by which such a contact's cells usually scatter", "chemical_potentials_against_the_elements_eV": {"Ga": -0.23, "Sb": -0.23, "V": -0.61, "Ir": -0.61}, "cells": [{"contact_face": "(010)", "contact_strains_percent": [3.1, -4.2], "area_angstrom2": 79.8, "formula": "Ga42Ir50Sb39V40", "electron_barrier_eV": 0.49, "hole_barrier_eV": 0.05, "interface_energy_J_per_m2": 0.92, "rough_electron_barriers_at_the_semiconductors_upper_and_lower_faces_from_the_field_in_its_middle_eV": [0.55, 0.42], "k_mesh": [4, 2, 1], "largest_force_eV_per_angstrom": 0.109, "relaxation_settled": true, "thickest_mixed_layer_angstrom": 0.0, "contact_atoms": 90, "contact_atoms_over_3.6_angstrom_from_the_semiconductors": 57, "structure_from_the_learned_potential": {"lattice_angstrom": [[0.0, 6.132, 0.0], [-13.008, 0.0, 0.0], [-2.97, 0.751, 43.599]], "species": ["V", "V", "V", "V", "V", "V", "V", "V", "V", "V", "Ir", "Ir", "Ir", "Ir", "Ir", "Ir", "Ir", "Ir", "Ir", "Ir", "Ga", "Ga", "Ga", "Ga", "Ga", "Sb", "Sb", "Sb", "Ga", "Sb", "Ga", "Sb", "Sb", "Ga", "Ga", "Sb", "Sb", "Ga", "Sb", "Ga", "Sb", "Sb", "Sb", "Ga", "Ga", "Ga", "Sb", "Sb", "Sb", "Ga", "Ga", "Ga", "Sb", "Sb", "Sb", "Ga", "Ga", "Ga", "Sb", "Sb", "Sb", "Ga", "Ga", "Ga", "Sb", "Sb", "Sb", "Ga", "Ga", "Ga", "Sb", "Sb", "Sb", "Ga", "Ga", "Ga", "Sb", "Ga", "Ga", "Sb", "Sb", "Ga", "Ga", "Sb", "Ga", "Sb", "Ga", "Sb", "Sb", "Ga", "Ga", "Sb", "Sb", "Ga", "Sb", "Ga", "Sb", "Ga", "Sb", "Ga", "Ga", "Ir", "Ir", "Ir", "Ir", "Ir", "Ir", "Ir", "Ir", "Ir", "Ir", "V", "V", "V", "V", "V", "V", "V", "V", "V", "V", "Ir", "Ir", "Ir", "Ir", "Ir", "Ir", "Ir", "Ir", "Ir", "Ir", "V", "V", "V", "V", "V", "V", "V", "V", "V", "V", "Ir", "Ir", "Ir", "Ir", "Ir", "Ir", "Ir", "Ir", "Ir", "Ir", "V", "V", "V", "V", "V", "V", "V", "V", "V", "V", "Ir", "Ir", "Ir", "Ir", "Ir", "Ir", "Ir", "Ir", "Ir", "Ir"], "cartesian_positions_angstrom": [[-0.488, 3.352, -15.654], [-10.834, 4.612, -15.603], [-1.892, 0.09, -15.606], [-12.258, 1.343, -15.603], [-3.103, 2.158, -15.594], [-8.214, 5.865, -15.576], [-4.543, 4.994, -15.557], [-5.699, 0.94, -15.561], [-9.66, 2.486, -15.57], [-7.123, 3.713, -15.537], [-12.868, 5.418, -14.268], [-2.479, 4.182, -14.198], [-10.284, 0.493, -14.076], [-5.11, 2.938, -14.063], [-7.703, 1.703, -13.951], [-8.987, 4.183, -13.838], [-11.61, 2.972, -13.843], [-1.165, 1.733, -13.796], [-3.752, 0.539, -13.778], [-6.37, 5.437, -13.681], [-0.679, 3.898, -12.448], [-4.139, 4.543, -12.358], [-7.052, 3.523, -12.248], [-9.75, 2.38, -12.204], [-8.59, 6.034, -12.184], [-12.226, 0.703, -12.13], [-5.574, 1.18, -11.905], [-2.296, 0.922, -11.509], [-10.582, 3.045, -9.909], [-12.977, 4.3, -9.851], [-6.603, 3.278, -9.752], [-4.251, 4.482, -9.696], [-8.702, 4.948, -9.668], [-2.194, 2.846, -9.618], [-12.967, 6.033, -7.686], [-10.862, 1.593, -7.655], [-6.516, 1.616, -7.65], [-4.36, 0.024, -7.59], [-2.134, 1.406, -7.466], [-8.692, 0.156, -7.445], [0.0, 4.599, -5.42], [-8.672, 4.599, -5.42], [-4.336, 4.599, -5.42], [-10.84, 3.066, -5.42], [-6.504, 3.066, -5.42], [-2.168, 3.066, -5.42], [-10.84, 1.533, -3.252], [-6.504, 1.533, -3.252], [-2.168, 1.533, -3.252], [-8.672, 0.0, -3.252], [-4.336, 0.0, -3.252], [0.0, 0.0, -3.252], [-8.672, 4.599, -1.084], [-4.336, 4.599, -1.084], [0.0, 4.599, -1.084], [-6.504, 3.066, -1.084], [-2.168, 3.066, -1.084], [-10.84, 3.066, -1.084], [-6.504, 1.533, 1.084], [-2.168, 1.533, 1.084], [-10.84, 1.533, 1.084], [-4.336, 0.0, 1.084], [0.0, 0.0, 1.084], [-8.672, 0.0, 1.084], [-4.336, 4.599, 3.252], [0.0, 4.599, 3.252], [-8.672, 4.599, 3.252], [-2.168, 3.066, 3.252], [-10.84, 3.066, 3.252], [-6.504, 3.066, 3.252], [-2.168, 1.533, 5.42], [-10.84, 1.533, 5.42], [-6.504, 1.533, 5.42], [0.0, 0.0, 5.42], [-8.672, 0.0, 5.42], [-4.336, 0.0, 5.42], [-4.34, 4.555, 7.518], [-6.563, 3.103, 7.569], [-2.113, 3.08, 7.579], [-12.943, 4.58, 7.594], [-8.742, 4.605, 7.619], [-10.842, 2.928, 7.699], [-4.352, 0.136, 9.501], [-2.092, 1.433, 9.673], [-8.862, 0.112, 9.73], [-6.581, 1.533, 9.716], [-12.802, 0.024, 9.736], [-10.862, 1.762, 10.097], [-4.283, 4.608, 11.51], [-2.189, 3.05, 11.712], [-6.491, 3.218, 11.732], [-0.042, 4.469, 12.031], [-8.429, 4.946, 12.087], [-4.206, 5.484, 13.931], [-11.034, 0.515, 14.156], [-9.734, 4.092, 14.251], [-2.45, 2.135, 14.292], [-0.984, 5.446, 14.341], [-6.067, 2.727, 14.39], [-12.488, 3.259, 14.402], [-7.439, 5.796, 14.507], [-0.235, 1.267, 15.758], [-2.856, 6.144, 15.865], [-10.632, 2.482, 15.915], [-5.475, 4.914, 15.934], [-8.02, 3.661, 16.016], [-11.938, 4.97, 16.247], [-1.53, 3.704, 16.254], [-9.362, 6.142, 16.267], [-4.156, 2.468, 16.325], [-6.762, 1.224, 16.391], [-0.934, 5.751, 17.698], [-12.523, 2.906, 17.705], [-2.107, 1.665, 17.713], [-3.532, 4.516, 17.726], [-11.383, 0.836, 17.732], [-9.952, 4.138, 17.753], [-4.729, 0.423, 17.749], [-8.805, 2.021, 17.763], [-7.363, 5.308, 17.774], [-6.147, 3.288, 17.802], [-4.121, 2.473, 19.256], [-1.529, 3.707, 19.239], [-6.75, 1.238, 19.277], [-9.364, 0.017, 19.285], [-11.959, 4.927, 19.266], [-2.829, 0.025, 19.666], [-0.239, 1.253, 19.654], [-5.434, 4.927, 19.696], [-8.058, 3.694, 19.704], [-10.657, 2.474, 19.683], [-3.415, 4.098, 21.162], [-0.823, 5.327, 21.16], [-6.022, 2.865, 21.168], [-8.632, 1.635, 21.174], [-11.24, 0.415, 21.169], [-4.855, 0.859, 21.164], [-2.258, 2.084, 21.16], [-7.466, 5.756, 21.176], [-10.083, 4.529, 21.179], [-12.681, 3.304, 21.165], [-2.84, 0.024, 22.65], [-0.243, 1.248, 22.65], [-5.44, 4.928, 22.652], [-8.047, 3.697, 22.654], [-10.652, 2.472, 22.654], [-1.539, 3.706, 23.087], [-11.949, 4.928, 23.092], [-4.143, 2.476, 23.09], [-6.745, 1.246, 23.095], [-9.347, 0.022, 23.095], [-2.121, 1.649, 24.572], [-12.524, 2.873, 24.569], [-4.731, 0.415, 24.575], [-7.336, 5.322, 24.579], [-9.924, 4.103, 24.574], [-3.564, 4.535, 24.577], [-0.957, 5.764, 24.577], [-6.178, 3.302, 24.578], [-8.772, 2.074, 24.578], [-11.371, 0.844, 24.576], [-1.527, 3.703, 26.058], [-11.938, 4.924, 26.084], [-4.152, 2.476, 26.051], [-6.76, 1.25, 26.076], [-9.352, 0.022, 26.095], [-0.22, 1.247, 26.468], [-10.642, 2.477, 26.446], [-2.836, 0.029, 26.454], [-5.469, 4.935, 26.472], [-8.063, 3.706, 26.488]]}, "structure_relaxed_in_r2scan": {"lattice_angstrom": [[0.0, 6.132, 0.0], [-13.008, 0.0, 0.0], [-2.993, 0.794, 43.625]], "species": ["V", "V", "V", "V", "V", "V", "V", "V", "V", "V", "Ir", "Ir", "Ir", "Ir", "Ir", "Ir", "Ir", "Ir", "Ir", "Ir", "Ga", "Ga", "Ga", "Ga", "Ga", "Sb", "Sb", "Sb", "Ga", "Sb", "Ga", "Sb", "Sb", "Ga", "Ga", "Sb", "Sb", "Ga", "Sb", "Ga", "Sb", "Sb", "Sb", "Ga", "Ga", "Ga", "Sb", "Sb", "Sb", "Ga", "Ga", "Ga", "Sb", "Sb", "Sb", "Ga", "Ga", "Ga", "Sb", "Sb", "Sb", "Ga", "Ga", "Ga", "Sb", "Sb", "Sb", "Ga", "Ga", "Ga", "Sb", "Sb", "Sb", "Ga", "Ga", "Ga", "Sb", "Ga", "Ga", "Sb", "Sb", "Ga", "Ga", "Sb", "Ga", "Sb", "Ga", "Sb", "Sb", "Ga", "Ga", "Sb", "Sb", "Ga", "Sb", "Ga", "Sb", "Ga", "Sb", "Ga", "Ga", "Ir", "Ir", "Ir", "Ir", "Ir", "Ir", "Ir", "Ir", "Ir", "Ir", "V", "V", "V", "V", "V", "V", "V", "V", "V", "V", "Ir", "Ir", "Ir", "Ir", "Ir", "Ir", "Ir", "Ir", "Ir", "Ir", "V", "V", "V", "V", "V", "V", "V", "V", "V", "V", "Ir", "Ir", "Ir", "Ir", "Ir", "Ir", "Ir", "Ir", "Ir", "Ir", "V", "V", "V", "V", "V", "V", "V", "V", "V", "V", "Ir", "Ir", "Ir", "Ir", "Ir", "Ir", "Ir", "Ir", "Ir", "Ir"], "cartesian_positions_angstrom": [[-0.503, 3.297, -15.666], [-10.848, 4.539, -15.622], [-1.856, 0.057, -15.628], [-12.219, 1.299, -15.624], [-3.076, 2.117, -15.618], [-8.217, 5.793, -15.62], [-4.499, 4.992, -15.59], [-5.644, 0.922, -15.583], [-9.649, 2.451, -15.617], [-7.062, 3.695, -15.568], [-12.849, 5.364, -14.276], [-2.453, 4.147, -14.22], [-10.262, 0.453, -14.108], [-5.072, 2.92, -14.076], [-7.672, 1.664, -14.01], [-8.973, 4.135, -13.874], [-11.6, 2.915, -13.815], [-1.14, 1.657, -13.776], [-3.741, 0.505, -13.793], [-6.354, 5.39, -13.744], [-0.676, 3.868, -12.458], [-4.077, 4.496, -12.361], [-7.039, 3.501, -12.27], [-9.697, 2.35, -12.209], [-8.611, 6.009, -12.211], [-12.148, 0.64, -12.152], [-5.637, 1.164, -11.973], [-2.341, 1.017, -11.516], [-10.596, 3.04, -9.945], [-13.021, 4.317, -9.842], [-6.615, 3.335, -9.747], [-4.254, 4.531, -9.686], [-8.741, 4.98, -9.685], [-2.234, 2.878, -9.525], [-12.946, 6.031, -7.684], [-10.863, 1.614, -7.656], [-6.535, 1.64, -7.653], [-4.397, 0.042, -7.568], [-2.139, 1.372, -7.433], [-8.7, 0.158, -7.444], [0.0, 4.599, -5.42], [-8.672, 4.599, -5.42], [-4.336, 4.599, -5.42], [-10.84, 3.066, -5.42], [-6.504, 3.066, -5.42], [-2.168, 3.066, -5.42], [-10.84, 1.533, -3.252], [-6.504, 1.533, -3.252], [-2.168, 1.533, -3.252], [-8.672, 0.0, -3.252], [-4.336, 0.0, -3.252], [0.0, 0.0, -3.252], [-8.672, 4.599, -1.084], [-4.336, 4.599, -1.084], [0.0, 4.599, -1.084], [-6.504, 3.066, -1.084], [-2.168, 3.066, -1.084], [-10.84, 3.066, -1.084], [-6.504, 1.533, 1.084], [-2.168, 1.533, 1.084], [-10.84, 1.533, 1.084], [-4.336, 0.0, 1.084], [0.0, 0.0, 1.084], [-8.672, 0.0, 1.084], [-4.336, 4.599, 3.252], [0.0, 4.599, 3.252], [-8.672, 4.599, 3.252], [-2.168, 3.066, 3.252], [-10.84, 3.066, 3.252], [-6.504, 3.066, 3.252], [-2.168, 1.533, 5.42], [-10.84, 1.533, 5.42], [-6.504, 1.533, 5.42], [0.0, 0.0, 5.42], [-8.672, 0.0, 5.42], [-4.336, 0.0, 5.42], [-4.341, 4.549, 7.514], [-6.564, 3.104, 7.567], [-2.104, 3.091, 7.576], [-12.934, 4.589, 7.602], [-8.745, 4.6, 7.612], [-10.846, 2.93, 7.69], [-4.349, 0.126, 9.498], [-2.087, 1.42, 9.646], [-8.856, 0.095, 9.729], [-6.581, 1.515, 9.69], [-12.801, 0.024, 9.759], [-10.849, 1.777, 10.098], [-4.297, 4.598, 11.504], [-2.193, 3.046, 11.667], [-6.493, 3.191, 11.709], [-0.059, 4.487, 12.008], [-8.395, 4.965, 12.091], [-4.191, 5.468, 13.936], [-11.047, 0.509, 14.187], [-9.72, 4.049, 14.231], [-2.424, 2.139, 14.262], [-1.009, 5.438, 14.334], [-6.08, 2.752, 14.363], [-12.451, 3.277, 14.379], [-7.451, 5.857, 14.5], [-0.228, 1.28, 15.777], [-2.856, 6.157, 15.89], [-10.625, 2.494, 15.962], [-5.484, 4.923, 15.94], [-8.017, 3.689, 16.015], [-11.947, 4.975, 16.248], [-1.529, 3.705, 16.233], [-9.355, 6.144, 16.266], [-4.154, 2.481, 16.286], [-6.756, 1.243, 16.37], [-0.971, 5.748, 17.7], [-12.532, 2.91, 17.722], [-2.101, 1.669, 17.722], [-3.543, 4.522, 17.714], [-11.384, 0.845, 17.738], [-9.966, 4.144, 17.767], [-4.725, 0.442, 17.727], [-8.755, 2.034, 17.76], [-7.366, 5.33, 17.78], [-6.11, 3.289, 17.814], [-4.123, 2.476, 19.278], [-1.536, 3.712, 19.263], [-6.742, 1.246, 19.293], [-9.361, 0.028, 19.285], [-11.961, 4.942, 19.273], [-2.838, 0.032, 19.655], [-0.242, 1.258, 19.643], [-5.434, 4.937, 19.677], [-8.054, 3.701, 19.682], [-10.657, 2.478, 19.672], [-3.418, 4.098, 21.166], [-0.834, 5.322, 21.161], [-6.026, 2.863, 21.174], [-8.64, 1.631, 21.182], [-11.248, 0.409, 21.172], [-4.843, 0.872, 21.176], [-2.247, 2.1, 21.166], [-7.459, 5.772, 21.179], [-10.071, 4.543, 21.177], [-12.666, 3.324, 21.164], [-2.838, 0.031, 22.664], [-0.238, 1.255, 22.66], [-5.446, 4.934, 22.662], [-8.05, 3.702, 22.662], [-10.65, 2.478, 22.671], [-1.538, 3.71, 23.09], [-11.948, 4.932, 23.092], [-4.14, 2.482, 23.088], [-6.749, 1.251, 23.094], [-9.351, 0.023, 23.101], [-2.12, 1.641, 24.578], [-12.528, 2.868, 24.584], [-4.73, 0.413, 24.58], [-7.336, 5.311, 24.581], [-9.939, 4.093, 24.592], [-3.561, 4.547, 24.58], [-0.952, 5.771, 24.579], [-6.164, 3.311, 24.586], [-8.759, 2.094, 24.592], [-11.359, 0.864, 24.589], [-1.537, 3.702, 26.083], [-11.942, 4.934, 26.096], [-4.147, 2.482, 26.072], [-6.754, 1.252, 26.083], [-9.345, 0.032, 26.111], [-0.235, 1.242, 26.483], [-10.645, 2.484, 26.494], [-2.846, 0.032, 26.459], [-5.464, 4.943, 26.467], [-8.055, 3.722, 26.487]]}}, {"contact_face": "(201)", "contact_strains_percent": [1.4, -3.0], "area_angstrom2": 106.4, "formula": "Ga49Ir56Sb48V52", "electron_barrier_eV": 0.51, "hole_barrier_eV": 0.02, "interface_energy_J_per_m2": 1.35, "k_mesh": [4, 4, 1], "largest_force_eV_per_angstrom": 0.108, "relaxation_settled": true, "thickest_mixed_layer_angstrom": 0.0, "contact_atoms": 108, "contact_atoms_over_3.6_angstrom_from_the_semiconductors": 68, "structure_from_the_learned_potential": {"lattice_angstrom": [[8.672, 6.132, 0.0], [-8.672, 6.132, 0.0], [1.014, -4.35, 40.186]], "species": ["V", "V", "Ir", "V", "Ir", "V", "Ir", "Ir", "Ir", "Ir", "Ir", "Ir", "V", "V", "V", "V", "Ir", "Ir", "Ir", "V", "Ir", "V", "Ir", "V", "Ir", "Ir", "Ir", "V", "V", "V", "Ga", "Ga", "Ga", "Sb", "Sb", "Sb", "Ga", "Sb", "Sb", "Sb", "Sb", "Ga", "Ga", "Sb", "Ga", "Ga", "Ga", "Ga", "Sb", "Sb", "Ga", "Ga", "Sb", "Sb", "Sb", "Sb", "Sb", "Sb", "Ga", "Ga", "Ga", "Ga", "Sb", "Sb", "Sb", "Sb", "Ga", "Ga", "Ga", "Ga", "Sb", "Sb", "Sb", "Sb", "Ga", "Ga", "Ga", "Ga", "Sb", "Sb", "Sb", "Sb", "Ga", "Ga", "Ga", "Ga", "Sb", "Sb", "Sb", "Sb", "Ga", "Ga", "Ga", "Ga", "Sb", "Sb", "Sb", "Sb", "Ga", "Ga", "Ga", "Ga", "Ga", "Sb", "Sb", "Ga", "Sb", "Sb", "Ga", "Ga", "Ga", "Ga", "Ga", "Sb", "Ga", "Sb", "Sb", "Sb", "Sb", "Sb", "Sb", "Ga", "Sb", "Ga", "Ga", "Ga", "Ga", "Ir", "V", "V", "V", "Ir", "Ir", "Ir", "V", "Ir", "Ir", "Ir", "V", "V", "Ir", "V", "V", "V", "V", "Ir", "Ir", "Ir", "Ir", "Ir", "V", "Ir", "V", "Ir", "V", "Ir", "V", "V", "V", "V", "V", "Ir", "Ir", "Ir", "Ir", "Ir", "Ir", "Ir", "Ir", "V", "V", "V", "V", "V", "V", "V", "V", "Ir", "Ir", "Ir", "Ir", "Ir", "Ir", "Ir", "Ir", "V", "V", "V", "V", "V", "V", "V", "V", "Ir", "Ir", "Ir", "Ir", "Ir", "Ir", "Ir", "Ir", "V", "V", "V", "V"], "cartesian_positions_angstrom": [[-5.384, 5.957, -16.231], [1.132, 4.368, -16.243], [6.225, 4.995, -16.194], [-1.015, 9.045, -16.198], [-0.858, 2.607, -16.167], [5.539, 7.442, -16.099], [1.319, 10.301, -16.038], [-3.002, 7.266, -16.065], [3.401, 5.68, -16.031], [-4.616, 3.42, -16.028], [-0.27, 6.572, -16.049], [1.889, 1.932, -16.046], [-2.299, 4.722, -15.97], [4.168, 3.232, -15.837], [2.03, 7.826, -15.793], [-0.169, 0.157, -15.792], [-0.431, 4.418, -14.221], [-4.068, 5.328, -14.189], [-2.511, 9.362, -14.15], [1.597, 6.207, -14.108], [-6.78, 6.083, -14.073], [-2.651, 3.212, -14.12], [0.191, 8.414, -14.003], [-4.592, 7.91, -13.976], [3.992, 7.491, -13.974], [6.633, 6.329, -13.934], [2.251, 3.682, -13.954], [-0.075, 1.741, -13.898], [2.624, 9.815, -13.882], [-1.77, 6.441, -13.879], [-0.182, 10.838, -13.55], [4.371, 4.959, -13.591], [0.718, 4.799, -12.113], [2.119, 1.773, -12.041], [2.042, 7.854, -12.041], [5.904, 7.805, -11.953], [-4.11, 6.171, -11.916], [-1.928, 8.117, -11.886], [-0.002, 11.018, -10.014], [4.31, 4.748, -9.999], [-4.378, 4.67, -9.729], [2.005, 9.342, -9.705], [-2.262, 3.046, -9.659], [0.032, 4.432, -9.627], [-2.133, 9.521, -9.577], [2.322, 3.052, -9.566], [4.316, 6.032, -7.681], [-0.008, 12.191, -7.659], [-2.153, 7.714, -7.616], [2.207, 7.688, -7.616], [0.024, 6.191, -7.581], [-4.3, 6.163, -7.546], [6.476, 7.601, -7.545], [-6.502, 7.59, -7.509], [-4.336, 4.599, -5.42], [0.0, 10.731, -5.42], [0.0, 4.599, -5.42], [4.336, 4.599, -5.42], [-2.168, 9.198, -5.42], [2.168, 3.066, -5.42], [2.168, 9.198, -5.42], [-2.168, 3.066, -5.42], [-2.168, 7.665, -3.252], [2.168, 1.533, -3.252], [2.168, 7.665, -3.252], [-2.168, 1.533, -3.252], [0.0, 0.0, -3.252], [4.336, 6.132, -3.252], [-4.336, 6.132, -3.252], [0.0, 6.132, -3.252], [0.0, 10.731, -1.084], [4.336, 4.599, -1.084], [-4.336, 4.599, -1.084], [0.0, 4.599, -1.084], [2.168, 3.066, -1.084], [-2.168, 3.066, -1.084], [-2.168, 9.198, -1.084], [2.168, 9.198, -1.084], [2.168, 1.533, 1.084], [-2.168, 1.533, 1.084], [-2.168, 7.665, 1.084], [2.168, 7.665, 1.084], [4.336, 6.132, 1.084], [0.0, 6.132, 1.084], [-8.672, 6.132, 1.084], [-4.336, 6.132, 1.084], [4.336, 4.599, 3.252], [0.0, 4.599, 3.252], [0.0, 10.731, 3.252], [-4.336, 4.599, 3.252], [-2.168, 3.066, 3.252], [2.168, 9.198, 3.252], [2.168, 3.066, 3.252], [-2.168, 9.198, 3.252], [-2.168, 1.533, 5.42], [2.168, 7.665, 5.42], [2.168, 1.533, 5.42], [-2.168, 7.665, 5.42], [0.0, 6.132, 5.42], [-4.336, 6.132, 5.42], [4.336, 6.132, 5.42], [0.0, 0.0, 5.42], [-2.187, 3.141, 7.516], [0.028, 4.567, 7.565], [-4.365, 4.62, 7.568], [2.14, 9.222, 7.575], [-0.059, 10.702, 7.568], [4.358, 4.567, 7.595], [2.191, 2.988, 7.672], [-2.185, 9.074, 7.698], [-4.317, 6.301, 9.604], [0.074, 0.109, 9.606], [-0.148, 6.174, 9.644], [2.125, 7.592, 9.688], [4.384, 6.14, 9.74], [-2.132, 1.678, 9.746], [2.177, 1.632, 9.953], [-2.188, 7.801, 10.033], [-4.654, 4.682, 11.756], [3.602, 4.038, 11.767], [-0.19, 11.016, 11.972], [5.74, 5.857, 11.995], [0.016, 4.738, 12.013], [1.811, 8.759, 12.02], [-2.445, 2.95, 12.114], [-2.173, 7.685, 13.568], [2.348, 1.743, 13.575], [0.002, 9.024, 13.883], [-0.425, 2.805, 13.854], [3.832, 5.99, 13.893], [-6.507, 4.756, 13.885], [-4.404, 6.283, 13.909], [1.937, 4.186, 13.957], [6.105, 7.342, 14.014], [0.537, 6.507, 14.052], [-1.777, 5.138, 14.046], [0.239, 0.434, 14.048], [-3.983, 9.473, 14.093], [-1.814, 10.891, 14.134], [-3.915, 3.624, 14.205], [2.607, 8.111, 14.224], [-6.325, 6.336, 15.766], [0.106, 4.833, 15.783], [-2.0, 9.359, 15.826], [4.459, 7.909, 15.9], [-1.932, 3.071, 15.969], [0.255, 10.717, 16.015], [5.154, 5.39, 16.022], [2.391, 6.049, 16.045], [0.844, 2.347, 16.021], [-3.404, 5.217, 16.091], [-1.283, 6.949, 16.052], [3.16, 3.586, 16.157], [-4.086, 7.674, 16.139], [0.988, 8.261, 16.174], [2.987, 10.01, 16.152], [7.487, 6.707, 16.151], [-3.748, 3.604, 17.869], [2.766, 2.049, 17.854], [0.562, 6.655, 17.872], [7.11, 5.136, 17.873], [2.899, 7.948, 18.069], [-7.924, 6.457, 18.02], [-1.435, 4.901, 18.015], [-3.568, 9.54, 18.07], [5.705, 7.276, 18.073], [-5.142, 5.753, 18.094], [1.379, 4.217, 18.058], [-0.796, 8.819, 18.098], [3.696, 5.516, 18.257], [1.497, 10.131, 18.261], [-0.636, 2.462, 18.183], [-2.809, 7.056, 18.213], [-3.235, 5.455, 19.882], [3.288, 3.942, 19.929], [1.098, 8.521, 19.908], [-1.05, 0.882, 19.875], [3.422, 9.845, 20.061], [1.265, 2.201, 20.062], [-0.923, 6.777, 20.069], [5.602, 5.271, 20.084], [-2.449, 3.018, 20.071], [-4.607, 7.642, 20.09], [1.884, 6.086, 20.095], [-0.275, 10.712, 20.096], [4.198, 7.409, 20.275], [-6.624, 5.897, 20.253], [-0.134, 4.341, 20.233], [-2.294, 8.964, 20.281], [-2.731, 7.362, 21.942], [3.784, 5.814, 21.954], [1.642, 10.412, 21.907], [-0.542, 2.768, 21.908], [-4.722, 5.606, 22.076], [1.777, 4.071, 22.107], [-0.384, 8.666, 22.063], [6.115, 7.146, 22.078], [-1.944, 4.89, 22.08], [4.582, 3.368, 22.155], [2.398, 7.963, 22.126], [0.248, 0.338, 22.081], [-3.948, 3.165, 22.274], [-6.092, 7.77, 22.298], [0.39, 6.242, 22.303], [-1.782, 10.802, 22.297]]}, "structure_relaxed_in_r2scan": {"lattice_angstrom": [[8.672, 6.132, 0.0], [-8.672, 6.132, 0.0], [0.981, -4.308, 40.096]], "species": ["V", "V", "Ir", "V", "Ir", "V", "Ir", "Ir", "Ir", "Ir", "Ir", "Ir", "V", "V", "V", "V", "Ir", "Ir", "Ir", "V", "Ir", "V", "Ir", "V", "Ir", "Ir", "Ir", "V", "V", "V", "Ga", "Ga", "Ga", "Sb", "Sb", "Sb", "Ga", "Sb", "Sb", "Sb", "Sb", "Ga", "Ga", "Sb", "Ga", "Ga", "Ga", "Ga", "Sb", "Sb", "Ga", "Ga", "Sb", "Sb", "Sb", "Sb", "Sb", "Sb", "Ga", "Ga", "Ga", "Ga", "Sb", "Sb", "Sb", "Sb", "Ga", "Ga", "Ga", "Ga", "Sb", "Sb", "Sb", "Sb", "Ga", "Ga", "Ga", "Ga", "Sb", "Sb", "Sb", "Sb", "Ga", "Ga", "Ga", "Ga", "Sb", "Sb", "Sb", "Sb", "Ga", "Ga", "Ga", "Ga", "Sb", "Sb", "Sb", "Sb", "Ga", "Ga", "Ga", "Ga", "Ga", "Sb", "Sb", "Ga", "Sb", "Sb", "Ga", "Ga", "Ga", "Ga", "Ga", "Sb", "Ga", "Sb", "Sb", "Sb", "Sb", "Sb", "Sb", "Ga", "Sb", "Ga", "Ga", "Ga", "Ga", "Ir", "V", "V", "V", "Ir", "Ir", "Ir", "V", "Ir", "Ir", "Ir", "V", "V", "Ir", "V", "V", "V", "V", "Ir", "Ir", "Ir", "Ir", "Ir", "V", "Ir", "V", "Ir", "V", "Ir", "V", "V", "V", "V", "V", "Ir", "Ir", "Ir", "Ir", "Ir", "Ir", "Ir", "Ir", "V", "V", "V", "V", "V", "V", "V", "V", "Ir", "Ir", "Ir", "Ir", "Ir", "Ir", "Ir", "Ir", "V", "V", "V", "V", "V", "V", "V", "V", "Ir", "Ir", "Ir", "Ir", "Ir", "Ir", "Ir", "Ir", "V", "V", "V", "V"], "cartesian_positions_angstrom": [[-5.359, 5.954, -16.183], [1.133, 4.347, -16.172], [6.227, 4.956, -16.14], [-0.992, 9.019, -16.153], [-0.874, 2.514, -16.052], [5.492, 7.391, -16.134], [1.359, 10.278, -15.956], [-2.994, 7.219, -15.996], [3.41, 5.634, -15.981], [-4.572, 3.42, -15.965], [-0.232, 6.563, -15.957], [1.893, 1.891, -15.935], [-2.238, 4.671, -15.936], [4.193, 3.183, -15.787], [2.059, 7.78, -15.789], [-0.143, 0.07, -15.712], [-0.455, 4.403, -14.145], [-3.951, 5.331, -14.147], [-2.495, 9.291, -14.113], [1.64, 6.265, -14.082], [-6.701, 6.064, -13.939], [-2.63, 3.253, -13.995], [0.228, 8.511, -13.943], [-4.616, 7.898, -13.944], [4.039, 7.517, -13.961], [6.672, 6.396, -13.976], [2.282, 3.738, -13.932], [0.08, 1.722, -13.873], [2.624, 9.786, -13.844], [-1.751, 6.461, -13.845], [-0.155, 10.928, -13.257], [4.449, 4.967, -13.586], [0.771, 4.91, -12.095], [2.088, 1.904, -11.964], [2.096, 7.839, -11.989], [5.903, 7.729, -11.908], [-4.863, 5.803, -11.992], [-1.69, 8.116, -11.896], [0.004, 10.977, -10.023], [4.323, 4.787, -10.024], [-4.463, 4.62, -9.677], [1.985, 9.269, -9.624], [-2.27, 3.1, -9.682], [0.033, 4.47, -9.638], [-2.14, 9.504, -9.613], [2.324, 3.121, -9.483], [4.329, 6.031, -7.674], [-0.016, 12.207, -7.66], [-2.162, 7.722, -7.625], [2.186, 7.63, -7.568], [-0.013, 6.178, -7.566], [-4.308, 6.173, -7.537], [6.471, 7.623, -7.568], [-6.507, 7.588, -7.493], [-4.336, 4.599, -5.42], [0.0, 10.731, -5.42], [0.0, 4.599, -5.42], [4.336, 4.599, -5.42], [-2.168, 9.198, -5.42], [2.168, 3.066, -5.42], [2.168, 9.198, -5.42], [-2.168, 3.066, -5.42], [-2.168, 7.665, -3.252], [2.168, 1.533, -3.252], [2.168, 7.665, -3.252], [-2.168, 1.533, -3.252], [0.0, 0.0, -3.252], [4.336, 6.132, -3.252], [-4.336, 6.132, -3.252], [0.0, 6.132, -3.252], [0.0, 10.731, -1.084], [4.336, 4.599, -1.084], [-4.336, 4.599, -1.084], [0.0, 4.599, -1.084], [2.168, 3.066, -1.084], [-2.168, 3.066, -1.084], [-2.168, 9.198, -1.084], [2.168, 9.198, -1.084], [2.168, 1.533, 1.084], [-2.168, 1.533, 1.084], [-2.168, 7.665, 1.084], [2.168, 7.665, 1.084], [4.336, 6.132, 1.084], [0.0, 6.132, 1.084], [-8.672, 6.132, 1.084], [-4.336, 6.132, 1.084], [4.336, 4.599, 3.252], [0.0, 4.599, 3.252], [0.0, 10.731, 3.252], [-4.336, 4.599, 3.252], [-2.168, 3.066, 3.252], [2.168, 9.198, 3.252], [2.168, 3.066, 3.252], [-2.168, 9.198, 3.252], [-2.168, 1.533, 5.42], [2.168, 7.665, 5.42], [2.168, 1.533, 5.42], [-2.168, 7.665, 5.42], [0.0, 6.132, 5.42], [-4.336, 6.132, 5.42], [4.336, 6.132, 5.42], [0.0, 0.0, 5.42], [-2.174, 3.153, 7.493], [0.046, 4.564, 7.553], [-4.356, 4.619, 7.564], [2.157, 9.218, 7.576], [-0.048, 10.69, 7.566], [4.369, 4.569, 7.618], [2.205, 2.991, 7.67], [-2.175, 9.073, 7.702], [-4.286, 6.296, 9.594], [0.069, 0.094, 9.604], [-0.127, 6.183, 9.62], [2.137, 7.604, 9.706], [4.398, 6.153, 9.776], [-2.12, 1.66, 9.684], [2.193, 1.606, 9.949], [-2.166, 7.806, 10.064], [-4.586, 4.688, 11.747], [3.524, 4.007, 11.681], [-0.134, 11.012, 11.978], [5.73, 5.744, 12.054], [-0.032, 4.71, 11.958], [1.756, 8.778, 12.007], [-2.47, 2.852, 12.047], [-2.284, 7.711, 13.499], [2.378, 1.797, 13.537], [-0.078, 8.949, 13.93], [-0.39, 2.811, 13.854], [3.775, 6.09, 13.853], [-6.542, 4.651, 13.827], [-4.427, 6.216, 13.905], [1.931, 4.268, 13.884], [6.161, 7.342, 13.975], [0.505, 6.465, 14.014], [-1.79, 5.155, 14.0], [0.278, 0.43, 14.039], [-3.988, 9.587, 14.0], [-1.741, 10.92, 14.149], [-3.889, 3.547, 14.172], [2.567, 8.151, 14.21], [-6.3, 6.353, 15.712], [0.092, 4.906, 15.761], [-2.038, 9.409, 15.793], [4.454, 7.972, 15.834], [-1.942, 3.108, 15.93], [0.25, 10.736, 15.994], [5.171, 5.463, 15.946], [2.398, 6.077, 15.999], [0.844, 2.392, 15.973], [-3.411, 5.25, 16.08], [-1.29, 7.01, 15.973], [3.183, 3.633, 16.1], [-4.1, 7.718, 16.069], [0.993, 8.278, 16.194], [2.985, 10.058, 16.112], [7.51, 6.741, 16.169], [-3.765, 3.658, 17.87], [2.761, 2.088, 17.799], [0.559, 6.699, 17.851], [7.086, 5.179, 17.845], [2.904, 7.962, 18.037], [-7.925, 6.484, 17.972], [-1.435, 4.942, 17.968], [-3.573, 9.572, 18.018], [5.719, 7.329, 18.024], [-5.144, 5.798, 18.05], [1.384, 4.259, 18.008], [-0.794, 8.861, 18.046], [3.702, 5.546, 18.211], [1.513, 10.159, 18.246], [-0.625, 2.513, 18.163], [-2.8, 7.088, 18.169], [-3.243, 5.508, 19.845], [3.268, 3.971, 19.866], [1.093, 8.557, 19.872], [-1.058, 0.926, 19.829], [3.411, 9.862, 20.04], [1.253, 2.219, 20.018], [-0.929, 6.797, 20.037], [5.582, 5.285, 20.045], [-2.445, 3.058, 20.041], [-4.623, 7.67, 20.046], [1.886, 6.118, 20.067], [-0.283, 10.745, 20.049], [4.192, 7.422, 20.255], [-6.632, 5.903, 20.239], [-0.13, 4.364, 20.218], [-2.302, 8.963, 20.236], [-2.769, 7.353, 21.87], [3.767, 5.826, 21.911], [1.604, 10.43, 21.897], [-0.548, 2.792, 21.874], [-4.755, 5.602, 22.06], [1.772, 4.081, 22.074], [-0.407, 8.67, 22.044], [6.094, 7.156, 22.056], [-1.956, 4.908, 22.048], [4.568, 3.385, 22.116], [2.394, 7.992, 22.119], [0.226, 0.362, 22.059], [-3.945, 3.183, 22.227], [-6.116, 7.758, 22.257], [0.395, 6.269, 22.285], [-1.789, 10.806, 22.233]]}}, {"contact_face": "(001)", "contact_strains_percent": [6.8, -3.3], "area_angstrom2": 79.8, "formula": "Ga42Ir40Sb40V32", "electron_barrier_eV": 0.27, "hole_barrier_eV": 0.27, "interface_energy_J_per_m2": 1.16, "rough_electron_barriers_at_the_semiconductors_upper_and_lower_faces_from_the_field_in_its_middle_eV": [0.2, 0.34], "k_mesh": [4, 2, 1], "largest_force_eV_per_angstrom": 0.088, "relaxation_settled": true, "thickest_mixed_layer_angstrom": 0.0, "contact_atoms": 72, "contact_atoms_over_3.6_angstrom_from_the_semiconductors": 40, "structure_from_the_learned_potential": {"lattice_angstrom": [[0.0, 6.132, 0.0], [-13.008, 0.0, 0.0], [-1.094, 2.983, 40.777]], "species": ["Ir", "Ir", "Ir", "Ir", "Ir", "Ir", "Ir", "Ir", "V", "V", "V", "V", "V", "V", "V", "V", "Ir", "Ir", "Ir", "Ir", "Ir", "Ir", "Ir", "Ir", "Ga", "Ga", "Ga", "Ga", "Ga", "Sb", "Sb", "Sb", "Ga", "Sb", "Sb", "Sb", "Ga", "Ga", "Sb", "Ga", "Ga", "Sb", "Sb", "Ga", "Sb", "Ga", "Sb", "Ga", "Sb", "Ga", "Sb", "Sb", "Sb", "Ga", "Ga", "Ga", "Sb", "Sb", "Sb", "Ga", "Ga", "Ga", "Sb", "Sb", "Sb", "Ga", "Ga", "Ga", "Sb", "Sb", "Sb", "Ga", "Ga", "Ga", "Sb", "Sb", "Sb", "Ga", "Ga", "Ga", "Sb", "Sb", "Sb", "Ga", "Ga", "Ga", "Sb", "Sb", "Ga", "Ga", "Ga", "Sb", "Ga", "Ga", "Ga", "Sb", "Sb", "Sb", "Sb", "Sb", "Sb", "Sb", "Ga", "Ga", "Ga", "Ga", "Ir", "Ir", "Ir", "Ir", "Ir", "Ir", "Ir", "Ir", "V", "V", "V", "V", "V", "V", "V", "V", "Ir", "Ir", "Ir", "Ir", "Ir", "Ir", "Ir", "Ir", "V", "V", "V", "V", "V", "V", "V", "V", "Ir", "Ir", "Ir", "Ir", "Ir", "Ir", "Ir", "Ir", "V", "V", "V", "V", "V", "V", "V", "V"], "cartesian_positions_angstrom": [[-10.53, 0.398, -18.7], [-6.788, 0.396, -18.702], [-10.036, 3.606, -18.69], [-7.282, 3.602, -18.694], [-4.027, 0.408, -18.682], [-0.282, 0.405, -18.678], [-0.775, 3.569, -18.673], [-3.534, 3.57, -18.674], [-8.662, 1.769, -17.416], [-11.89, 2.23, -17.392], [-11.908, 4.743, -17.31], [-8.659, 5.386, -17.301], [-2.156, 5.37, -17.307], [-5.434, 2.232, -17.394], [-2.158, 1.734, -17.368], [-5.413, 4.745, -17.313], [-6.82, 0.423, -15.937], [-10.499, 0.417, -15.937], [-10.073, 3.564, -15.906], [-4.001, 0.436, -15.898], [-0.718, 3.546, -15.89], [-7.247, 3.569, -15.91], [-0.313, 0.441, -15.894], [-3.595, 3.539, -15.89], [-11.859, 2.109, -14.572], [-8.658, 1.789, -14.714], [-2.153, 1.894, -14.576], [-5.456, 2.112, -14.574], [-8.662, 5.142, -14.4], [-2.157, 5.155, -14.27], [-11.896, 4.927, -14.249], [-5.424, 4.928, -14.251], [-8.663, 6.143, -12.124], [-10.827, 1.675, -11.998], [-6.499, 1.678, -12.002], [-2.165, 1.446, -11.906], [-12.873, 0.029, -11.766], [-4.462, 0.026, -11.766], [-8.668, 4.691, -9.842], [-6.547, 3.099, -9.761], [-10.788, 3.101, -9.759], [-4.348, 4.552, -9.705], [-12.987, 4.553, -9.707], [-2.164, 3.06, -9.779], [-6.519, 1.542, -7.602], [-8.668, 6.122, -7.602], [-10.819, 1.54, -7.602], [-4.341, 6.148, -7.575], [-2.166, 1.534, -7.595], [-12.998, 0.014, -7.576], [0.0, 4.599, -5.42], [-8.672, 4.599, -5.42], [-4.336, 4.599, -5.42], [-10.84, 3.066, -5.42], [-6.504, 3.066, -5.42], [-2.168, 3.066, -5.42], [-10.84, 1.533, -3.252], [-6.504, 1.533, -3.252], [-2.168, 1.533, -3.252], [-8.672, 0.0, -3.252], [-4.336, 0.0, -3.252], [0.0, 0.0, -3.252], [-8.672, 4.599, -1.084], [-4.336, 4.599, -1.084], [0.0, 4.599, -1.084], [-6.504, 3.066, -1.084], [-2.168, 3.066, -1.084], [-10.84, 3.066, -1.084], [-6.504, 1.533, 1.084], [-2.168, 1.533, 1.084], [-10.84, 1.533, 1.084], [-4.336, 0.0, 1.084], [0.0, 0.0, 1.084], [-8.672, 0.0, 1.084], [-4.336, 4.599, 3.252], [0.0, 4.599, 3.252], [-8.672, 4.599, 3.252], [-2.168, 3.066, 3.252], [-10.84, 3.066, 3.252], [-6.504, 3.066, 3.252], [-2.168, 1.533, 5.42], [-10.84, 1.533, 5.42], [-6.504, 1.533, 5.42], [0.0, 0.0, 5.42], [-8.672, 0.0, 5.42], [-4.336, 0.0, 5.42], [-8.68, 4.548, 7.552], [-4.336, 4.551, 7.555], [-2.158, 3.081, 7.583], [-10.859, 3.081, 7.582], [-6.508, 3.038, 7.621], [-0.004, 4.642, 7.626], [-8.775, 6.143, 9.621], [-4.236, 6.145, 9.625], [-13.006, 0.197, 9.699], [-6.506, 1.447, 9.779], [-2.215, 1.699, 9.859], [-10.791, 1.701, 9.857], [-3.324, 4.857, 12.109], [-9.676, 4.86, 12.106], [-6.498, 5.09, 12.152], [0.002, 5.114, 12.177], [-6.502, 1.822, 12.467], [-3.199, 2.05, 12.51], [-9.804, 2.053, 12.507], [-13.008, 1.763, 12.661], [-8.34, 0.37, 13.792], [-4.664, 0.366, 13.796], [-5.074, 3.467, 13.791], [-7.931, 3.469, 13.788], [-1.852, 0.294, 13.802], [-11.154, 0.294, 13.798], [-11.594, 3.495, 13.824], [-1.415, 3.495, 13.829], [-6.504, 1.653, 15.264], [-6.503, 5.29, 15.211], [-9.746, 4.659, 15.215], [-3.263, 4.656, 15.219], [-3.227, 2.148, 15.294], [-9.782, 2.15, 15.288], [0.0, 5.316, 15.23], [-0.002, 1.681, 15.322], [-5.123, 3.479, 16.577], [-7.878, 3.482, 16.57], [-8.371, 0.326, 16.577], [-4.632, 0.324, 16.582], [-1.875, 0.314, 16.588], [-11.129, 0.315, 16.582], [-11.627, 3.522, 16.587], [-1.377, 3.523, 16.593], [-9.747, 4.663, 18.026], [-6.501, 1.63, 17.928], [-3.261, 4.656, 18.027], [-0.002, 1.654, 17.914], [-9.762, 2.186, 17.912], [-6.504, 5.285, 18.017], [-3.242, 2.18, 17.928], [0.003, 5.303, 18.038], [-11.132, 0.385, 19.335], [-7.879, 3.436, 19.326], [-4.63, 0.374, 19.34], [-1.379, 3.45, 19.344], [-8.373, 0.384, 19.331], [-5.122, 3.435, 19.338], [-1.873, 0.371, 19.345], [-11.628, 3.447, 19.333], [-9.753, 4.719, 20.746], [-6.495, 1.59, 20.652], [-3.253, 4.7, 20.75], [-0.007, 1.596, 20.644], [-9.755, 2.238, 20.634], [-6.509, 5.245, 20.745], [-3.248, 2.221, 20.659], [0.01, 5.25, 20.757]]}, "structure_relaxed_in_r2scan": {"lattice_angstrom": [[0.0, 6.132, 0.0], [-13.008, 0.0, 0.0], [-1.088, 3.029, 40.824]], "species": ["Ir", "Ir", "Ir", "Ir", "Ir", "Ir", "Ir", "Ir", "V", "V", "V", "V", "V", "V", "V", "V", "Ir", "Ir", "Ir", "Ir", "Ir", "Ir", "Ir", "Ir", "Ga", "Ga", "Ga", "Ga", "Ga", "Sb", "Sb", "Sb", "Ga", "Sb", "Sb", "Sb", "Ga", "Ga", "Sb", "Ga", "Ga", "Sb", "Sb", "Ga", "Sb", "Ga", "Sb", "Ga", "Sb", "Ga", "Sb", "Sb", "Sb", "Ga", "Ga", "Ga", "Sb", "Sb", "Sb", "Ga", "Ga", "Ga", "Sb", "Sb", "Sb", "Ga", "Ga", "Ga", "Sb", "Sb", "Sb", "Ga", "Ga", "Ga", "Sb", "Sb", "Sb", "Ga", "Ga", "Ga", "Sb", "Sb", "Sb", "Ga", "Ga", "Ga", "Sb", "Sb", "Ga", "Ga", "Ga", "Sb", "Ga", "Ga", "Ga", "Sb", "Sb", "Sb", "Sb", "Sb", "Sb", "Sb", "Ga", "Ga", "Ga", "Ga", "Ir", "Ir", "Ir", "Ir", "Ir", "Ir", "Ir", "Ir", "V", "V", "V", "V", "V", "V", "V", "V", "Ir", "Ir", "Ir", "Ir", "Ir", "Ir", "Ir", "Ir", "V", "V", "V", "V", "V", "V", "V", "V", "Ir", "Ir", "Ir", "Ir", "Ir", "Ir", "Ir", "Ir", "V", "V", "V", "V", "V", "V", "V", "V"], "cartesian_positions_angstrom": [[-10.53, 0.4, -18.709], [-6.804, 0.404, -18.711], [-10.058, 3.565, -18.705], [-7.276, 3.563, -18.706], [-4.029, 0.398, -18.683], [-0.296, 0.393, -18.683], [-0.778, 3.506, -18.681], [-3.546, 3.505, -18.682], [-8.669, 1.782, -17.414], [-11.909, 2.189, -17.331], [-11.925, 4.658, -17.304], [-8.665, 5.432, -17.297], [-2.164, 5.355, -17.289], [-5.422, 2.195, -17.334], [-2.161, 1.667, -17.308], [-5.407, 4.666, -17.307], [-6.812, 0.396, -15.946], [-10.52, 0.388, -15.943], [-10.078, 3.611, -15.908], [-3.993, 0.366, -15.868], [-0.713, 3.48, -15.871], [-7.254, 3.617, -15.91], [-0.333, 0.363, -15.869], [-3.613, 3.48, -15.872], [-11.884, 2.109, -14.564], [-8.665, 1.752, -14.809], [-2.162, 1.814, -14.544], [-5.448, 2.111, -14.562], [-8.667, 5.121, -14.373], [-2.164, 5.033, -14.213], [-11.888, 4.927, -14.182], [-5.448, 4.93, -14.184], [-8.668, 6.15, -12.135], [-10.869, 1.683, -12.018], [-6.469, 1.686, -12.018], [-2.166, 1.47, -11.888], [-12.911, 0.042, -11.717], [-4.429, 0.042, -11.718], [-8.67, 4.695, -9.834], [-6.538, 3.103, -9.772], [-10.801, 3.102, -9.773], [-4.35, 4.558, -9.679], [-12.991, 4.556, -9.679], [-2.166, 3.078, -9.769], [-6.528, 1.546, -7.605], [-8.671, 6.117, -7.598], [-10.814, 1.546, -7.605], [-4.345, 6.162, -7.565], [-2.167, 1.541, -7.596], [-12.997, 0.03, -7.566], [0.0, 4.599, -5.42], [-8.672, 4.599, -5.42], [-4.336, 4.599, -5.42], [-10.84, 3.066, -5.42], [-6.504, 3.066, -5.42], [-2.168, 3.066, -5.42], [-10.84, 1.533, -3.252], [-6.504, 1.533, -3.252], [-2.168, 1.533, -3.252], [-8.672, 0.0, -3.252], [-4.336, 0.0, -3.252], [0.0, 0.0, -3.252], [-8.672, 4.599, -1.084], [-4.336, 4.599, -1.084], [0.0, 4.599, -1.084], [-6.504, 3.066, -1.084], [-2.168, 3.066, -1.084], [-10.84, 3.066, -1.084], [-6.504, 1.533, 1.084], [-2.168, 1.533, 1.084], [-10.84, 1.533, 1.084], [-4.336, 0.0, 1.084], [0.0, 0.0, 1.084], [-8.672, 0.0, 1.084], [-4.336, 4.599, 3.252], [0.0, 4.599, 3.252], [-8.672, 4.599, 3.252], [-2.168, 3.066, 3.252], [-10.84, 3.066, 3.252], [-6.504, 3.066, 3.252], [-2.168, 1.533, 5.42], [-10.84, 1.533, 5.42], [-6.504, 1.533, 5.42], [0.0, 0.0, 5.42], [-8.672, 0.0, 5.42], [-4.336, 0.0, 5.42], [-8.672, 4.545, 7.538], [-4.336, 4.546, 7.538], [-2.162, 3.075, 7.594], [-10.845, 3.074, 7.594], [-6.504, 3.043, 7.606], [0.0, 4.639, 7.623], [-8.733, 6.146, 9.592], [-4.277, 6.145, 9.594], [-13.009, 0.203, 9.712], [-6.505, 1.48, 9.763], [-2.257, 1.695, 9.872], [-10.752, 1.696, 9.873], [-3.299, 4.89, 12.067], [-9.705, 4.888, 12.066], [-6.501, 5.018, 12.107], [0.0, 5.152, 12.184], [-6.503, 1.787, 12.44], [-3.219, 2.076, 12.475], [-9.79, 2.076, 12.479], [-13.008, 1.751, 12.729], [-8.324, 0.338, 13.761], [-4.678, 0.341, 13.762], [-5.055, 3.445, 13.769], [-7.953, 3.448, 13.765], [-1.87, 0.328, 13.805], [-11.132, 0.32, 13.804], [-11.586, 3.556, 13.814], [-1.426, 3.559, 13.817], [-6.503, 1.628, 15.202], [-6.501, 5.322, 15.193], [-9.745, 4.619, 15.213], [-3.263, 4.628, 15.217], [-3.23, 2.178, 15.226], [-9.777, 2.167, 15.226], [-0.001, 5.382, 15.232], [0.003, 1.723, 15.321], [-5.12, 3.462, 16.581], [-7.886, 3.462, 16.576], [-8.366, 0.359, 16.58], [-4.639, 0.365, 16.581], [-1.869, 0.373, 16.6], [-11.137, 0.367, 16.599], [-11.616, 3.524, 16.606], [-1.39, 3.522, 16.609], [-9.733, 4.663, 18.037], [-6.501, 1.601, 17.962], [-3.272, 4.658, 18.023], [0.001, 1.647, 17.94], [-9.754, 2.233, 17.95], [-6.5, 5.302, 18.011], [-3.252, 2.231, 17.971], [-0.001, 5.348, 18.039], [-11.142, 0.403, 19.36], [-7.886, 3.45, 19.352], [-4.639, 0.385, 19.36], [-1.392, 3.467, 19.368], [-8.36, 0.4, 19.355], [-5.115, 3.449, 19.363], [-1.87, 0.388, 19.366], [-11.618, 3.468, 19.358], [-9.754, 4.714, 20.778], [-6.484, 1.588, 20.705], [-3.252, 4.677, 20.763], [-0.017, 1.595, 20.682], [-9.754, 2.278, 20.677], [-6.504, 5.292, 20.75], [-3.252, 2.242, 20.71], [0.003, 5.296, 20.763]]}}, {"contact_face": "(010)", "contact_strains_percent": [0.9, -6.8], "area_angstrom2": 106.4, "formula": "Ga54Ir70Sb52V56", "electron_barrier_eV": 0.49, "hole_barrier_eV": 0.05, "interface_energy_J_per_m2": 0.85, "rough_electron_barriers_at_the_semiconductors_upper_and_lower_faces_from_the_field_in_its_middle_eV": [0.68, 0.3], "k_mesh": [4, 2, 1], "largest_force_eV_per_angstrom": 0.071, "relaxation_settled": true, "thickest_mixed_layer_angstrom": 0.0, "contact_atoms": 126, "contact_atoms_over_3.6_angstrom_from_the_semiconductors": 86, "structure_from_the_learned_potential": {"lattice_angstrom": [[4.336, 6.132, 0.0], [-13.008, 6.132, 0.0], [1.056, 1.972, 44.262]], "species": ["V", "V", "V", "V", "V", "V", "V", "V", "V", "V", "V", "V", "V", "V", "Ir", "Ir", "Ir", "Ir", "Ir", "Ir", "Ir", "Ir", "Ir", "Ir", "Ir", "Ir", "Ir", "Ir", "Ga", "Ga", "Ga", "Ga", "Ga", "Sb", "Sb", "Sb", "Sb", "Ga", "Sb", "Sb", "Sb", "Sb", "Ga", "Ga", "Ga", "Sb", "Sb", "Ga", "Ga", "Ga", "Sb", "Ga", "Sb", "Sb", "Sb", "Sb", "Sb", "Ga", "Ga", "Ga", "Ga", "Sb", "Sb", "Sb", "Sb", "Ga", "Ga", "Ga", "Ga", "Sb", "Sb", "Sb", "Sb", "Ga", "Ga", "Ga", "Ga", "Sb", "Sb", "Sb", "Sb", "Ga", "Ga", "Ga", "Ga", "Sb", "Sb", "Sb", "Sb", "Ga", "Ga", "Ga", "Ga", "Sb", "Sb", "Sb", "Sb", "Ga", "Ga", "Ga", "Ga", "Ga", "Sb", "Ga", "Sb", "Sb", "Sb", "Ga", "Ga", "Ga", "Sb", "Ga", "Sb", "Ga", "Sb", "Ga", "Sb", "Ga", "Ga", "Sb", "Sb", "Ga", "Sb", "Sb", "Sb", "Sb", "Sb", "Sb", "Ga", "Ga", "Ga", "Ga", "Ga", "Ga", "Ir", "Ir", "Ir", "Ir", "Ir", "Ir", "Ir", "Ir", "Ir", "Ir", "Ir", "Ir", "Ir", "Ir", "V", "V", "V", "V", "V", "V", "V", "V", "V", "V", "V", "V", "V", "V", "Ir", "Ir", "Ir", "Ir", "Ir", "Ir", "Ir", "Ir", "Ir", "Ir", "Ir", "Ir", "Ir", "Ir", "V", "V", "V", "V", "V", "V", "V", "V", "V", "V", "V", "V", "V", "V", "Ir", "Ir", "Ir", "Ir", "Ir", "Ir", "Ir", "Ir", "Ir", "Ir", "Ir", "Ir", "Ir", "Ir", "V", "V", "V", "V", "V", "V", "V", "V", "V", "V", "V", "V", "V", "V", "Ir", "Ir", "Ir", "Ir", "Ir", "Ir", "Ir", "Ir", "Ir", "Ir", "Ir", "Ir", "Ir", "Ir"], "cartesian_positions_angstrom": [[-6.747, 6.956, -15.802], [-8.215, 11.683, -15.734], [-4.832, 9.555, -15.811], [-10.138, 9.048, -15.771], [-9.588, 6.4, -15.757], [-0.59, 5.102, -15.743], [-3.867, 7.242, -15.787], [-1.304, 7.425, -15.772], [0.012, 2.552, -15.664], [-2.995, 1.754, -15.716], [1.946, 5.224, -15.72], [-3.245, 4.664, -15.719], [-6.238, 3.822, -15.738], [-7.564, 9.236, -15.692], [-11.374, 7.336, -14.258], [1.06, 3.845, -13.89], [-5.151, 5.618, -14.31], [0.423, 6.522, -13.84], [-5.739, 8.214, -13.935], [-7.899, 5.16, -14.407], [-6.349, 10.884, -14.111], [-1.116, 0.748, -14.232], [-3.013, 8.676, -13.975], [-9.175, 10.359, -13.86], [-1.773, 3.379, -14.052], [-4.542, 2.998, -14.062], [-8.568, 7.694, -13.852], [-2.32, 6.038, -13.851], [-4.553, 10.047, -12.466], [-0.635, 4.818, -12.286], [-12.508, 5.996, -12.381], [-3.823, 4.747, -12.359], [-7.324, 9.326, -12.268], [-10.453, 8.6, -12.164], [-6.783, 6.314, -12.249], [-2.307, 1.646, -12.097], [-1.477, 7.827, -12.064], [-6.67, 9.274, -9.834], [-8.666, 4.402, -9.831], [-8.577, 11.156, -9.777], [-0.063, 4.52, -9.727], [-4.243, 4.538, -9.734], [2.316, 3.372, -9.636], [-2.071, 9.147, -9.681], [-2.153, 2.921, -9.613], [-6.556, 7.694, -7.687], [-10.747, 7.734, -7.63], [-8.649, 6.087, -7.656], [-0.052, 6.093, -7.577], [-4.372, 6.168, -7.595], [-2.17, 7.628, -7.554], [-12.946, 6.261, -7.483], [-2.202, 1.445, -7.491], [-8.672, 4.599, -5.42], [-4.336, 4.599, -5.42], [-8.672, 10.731, -5.42], [0.0, 4.599, -5.42], [-6.504, 9.198, -5.42], [-6.504, 3.066, -5.42], [-10.84, 9.198, -5.42], [-2.168, 3.066, -5.42], [-6.504, 7.665, -3.252], [-2.168, 7.665, -3.252], [-10.84, 7.665, -3.252], [-2.168, 1.533, -3.252], [-8.672, 6.132, -3.252], [-4.336, 6.132, -3.252], [0.0, 0.0, -3.252], [0.0, 6.132, -3.252], [-8.672, 4.599, -1.084], [-4.336, 4.599, -1.084], [-8.672, 10.731, -1.084], [0.0, 4.599, -1.084], [-6.504, 9.198, -1.084], [-6.504, 3.066, -1.084], [-10.84, 9.198, -1.084], [-2.168, 3.066, -1.084], [-6.504, 7.665, 1.084], [-2.168, 7.665, 1.084], [-10.84, 7.665, 1.084], [-2.168, 1.533, 1.084], [-8.672, 6.132, 1.084], [-4.336, 6.132, 1.084], [-13.008, 6.132, 1.084], [0.0, 6.132, 1.084], [-8.672, 4.599, 3.252], [-4.336, 4.599, 3.252], [-8.672, 10.731, 3.252], [0.0, 4.599, 3.252], [-6.504, 9.198, 3.252], [-6.504, 3.066, 3.252], [2.168, 3.066, 3.252], [-2.168, 3.066, 3.252], [-6.504, 7.665, 5.42], [-2.168, 7.665, 5.42], [-10.84, 7.665, 5.42], [-2.168, 1.533, 5.42], [-8.672, 6.132, 5.42], [-4.336, 6.132, 5.42], [-13.008, 6.132, 5.42], [0.0, 6.132, 5.42], [2.082, 3.128, 7.52], [-8.621, 4.581, 7.552], [-6.497, 9.245, 7.56], [-4.313, 4.557, 7.589], [-8.718, 10.723, 7.584], [-0.056, 4.659, 7.635], [-2.135, 9.134, 7.65], [-2.154, 2.97, 7.686], [-8.645, 6.317, 9.533], [-10.93, 7.572, 9.549], [4.122, 6.213, 9.688], [-6.409, 7.699, 9.718], [-4.267, 6.087, 9.761], [-2.116, 7.615, 9.86], [0.179, 6.143, 9.913], [-2.176, 1.77, 10.049], [2.017, 2.955, 11.644], [-6.49, 9.481, 11.662], [-8.707, 4.904, 11.71], [-8.827, 10.636, 11.803], [-2.39, 9.327, 11.86], [-0.177, 4.339, 11.905], [-4.512, 4.597, 12.047], [-1.715, 1.511, 14.119], [-11.262, 7.598, 14.103], [-2.15, 6.354, 14.062], [-5.995, 8.899, 14.256], [-8.291, 5.677, 14.251], [-5.308, 5.812, 14.277], [-4.213, 3.124, 14.396], [-2.794, 9.19, 14.323], [0.969, 4.578, 14.303], [-9.019, 10.862, 14.419], [-4.101, 7.566, 15.724], [2.136, 5.868, 16.159], [-10.347, 9.347, 15.926], [-4.705, 10.202, 16.245], [-2.825, 2.331, 16.363], [-9.675, 6.713, 16.015], [-3.462, 4.95, 16.026], [-6.89, 7.062, 15.875], [-0.042, 2.719, 15.875], [-12.448, 6.248, 16.186], [-1.284, 7.987, 16.152], [-6.278, 4.473, 16.267], [-7.511, 9.753, 16.212], [-0.696, 5.354, 16.029], [-8.699, 8.164, 17.778], [-10.719, 5.314, 17.719], [-5.903, 8.445, 17.757], [-3.124, 8.846, 17.731], [-1.621, 4.035, 17.852], [-5.062, 6.186, 17.791], [-9.346, 10.69, 17.768], [-0.952, 1.393, 17.785], [0.304, 6.711, 17.756], [-2.503, 6.369, 17.833], [-11.285, 7.957, 17.829], [0.95, 4.125, 17.825], [-7.86, 5.813, 17.807], [-4.498, 3.607, 17.814], [-12.45, 6.25, 19.442], [-0.044, 2.753, 19.807], [-0.674, 5.387, 19.815], [-6.287, 4.501, 19.409], [-1.293, 8.009, 19.417], [-6.874, 7.135, 19.781], [-7.493, 9.761, 19.444], [2.114, 5.828, 19.417], [-2.851, 2.317, 19.383], [-3.466, 4.951, 19.788], [-4.719, 10.195, 19.342], [-4.106, 7.575, 19.778], [-9.658, 6.698, 19.698], [-10.289, 9.325, 19.782], [0.556, 7.113, 21.38], [-4.679, 3.232, 21.372], [-5.324, 5.81, 21.356], [-6.492, 11.206, 21.372], [-5.678, 8.942, 21.358], [-11.481, 7.532, 21.38], [1.194, 4.522, 21.381], [-1.272, 1.033, 21.385], [-1.923, 3.604, 21.356], [-2.243, 6.732, 21.368], [-8.127, 5.362, 21.355], [-2.894, 9.254, 21.372], [-8.487, 8.395, 21.346], [-9.053, 11.029, 21.384], [2.122, 5.817, 23.388], [-2.846, 2.315, 23.372], [-3.461, 4.947, 22.922], [-4.708, 10.2, 23.389], [-4.112, 7.572, 22.936], [-9.649, 6.7, 23.026], [-10.287, 9.318, 22.949], [-0.685, 5.382, 22.917], [-1.283, 8.015, 23.357], [-6.274, 4.507, 23.355], [-7.491, 9.761, 23.292], [-6.881, 7.134, 22.91], [-12.467, 6.255, 23.378], [-0.05, 2.752, 22.928], [-2.501, 6.304, 24.903], [-3.132, 8.865, 24.933], [-7.83, 5.878, 24.93], [-9.351, 10.589, 24.962], [-8.674, 8.148, 24.953], [-0.982, 1.46, 24.965], [-1.621, 4.024, 24.915], [0.264, 6.684, 24.93], [-4.404, 3.651, 24.923], [-5.043, 6.19, 24.92], [-10.674, 5.334, 24.93], [-5.94, 8.417, 24.929], [-11.238, 7.981, 24.944], [0.886, 4.093, 24.939], [-0.68, 5.375, 26.863], [-1.284, 8.008, 26.518], [-6.262, 4.501, 26.499], [-7.479, 9.768, 26.592], [-6.86, 7.123, 26.925], [-12.462, 6.247, 26.537], [-0.069, 2.748, 26.953], [-3.441, 4.949, 26.837], [-4.077, 7.572, 26.902], [-4.709, 10.203, 26.47], [-10.328, 9.324, 26.949], [-9.676, 6.69, 26.827], [2.102, 5.818, 26.54], [-2.855, 2.314, 26.531]]}, "structure_relaxed_in_r2scan": {"lattice_angstrom": [[4.336, 6.132, 0.0], [-13.008, 6.132, 0.0], [1.052, 1.978, 44.265]], "species": ["V", "V", "V", "V", "V", "V", "V", "V", "V", "V", "V", "V", "V", "V", "Ir", "Ir", "Ir", "Ir", "Ir", "Ir", "Ir", "Ir", "Ir", "Ir", "Ir", "Ir", "Ir", "Ir", "Ga", "Ga", "Ga", "Ga", "Ga", "Sb", "Sb", "Sb", "Sb", "Ga", "Sb", "Sb", "Sb", "Sb", "Ga", "Ga", "Ga", "Sb", "Sb", "Ga", "Ga", "Ga", "Sb", "Ga", "Sb", "Sb", "Sb", "Sb", "Sb", "Ga", "Ga", "Ga", "Ga", "Sb", "Sb", "Sb", "Sb", "Ga", "Ga", "Ga", "Ga", "Sb", "Sb", "Sb", "Sb", "Ga", "Ga", "Ga", "Ga", "Sb", "Sb", "Sb", "Sb", "Ga", "Ga", "Ga", "Ga", "Sb", "Sb", "Sb", "Sb", "Ga", "Ga", "Ga", "Ga", "Sb", "Sb", "Sb", "Sb", "Ga", "Ga", "Ga", "Ga", "Ga", "Sb", "Ga", "Sb", "Sb", "Sb", "Ga", "Ga", "Ga", "Sb", "Ga", "Sb", "Ga", "Sb", "Ga", "Sb", "Ga", "Ga", "Sb", "Sb", "Ga", "Sb", "Sb", "Sb", "Sb", "Sb", "Sb", "Ga", "Ga", "Ga", "Ga", "Ga", "Ga", "Ir", "Ir", "Ir", "Ir", "Ir", "Ir", "Ir", "Ir", "Ir", "Ir", "Ir", "Ir", "Ir", "Ir", "V", "V", "V", "V", "V", "V", "V", "V", "V", "V", "V", "V", "V", "V", "Ir", "Ir", "Ir", "Ir", "Ir", "Ir", "Ir", "Ir", "Ir", "Ir", "Ir", "Ir", "Ir", "Ir", "V", "V", "V", "V", "V", "V", "V", "V", "V", "V", "V", "V", "V", "V", "Ir", "Ir", "Ir", "Ir", "Ir", "Ir", "Ir", "Ir", "Ir", "Ir", "Ir", "Ir", "Ir", "Ir", "V", "V", "V", "V", "V", "V", "V", "V", "V", "V", "V", "V", "V", "V", "Ir", "Ir", "Ir", "Ir", "Ir", "Ir", "Ir", "Ir", "Ir", "Ir", "Ir", "Ir", "Ir", "Ir"], "cartesian_positions_angstrom": [[-6.752, 6.927, -15.813], [-8.192, 11.734, -15.736], [-4.824, 9.575, -15.83], [-10.152, 9.042, -15.81], [-9.632, 6.343, -15.735], [-0.586, 5.107, -15.792], [-3.871, 7.212, -15.781], [-1.307, 7.425, -15.808], [-0.002, 2.505, -15.656], [-2.983, 1.81, -15.716], [1.992, 5.249, -15.739], [-3.287, 4.622, -15.693], [-6.202, 3.84, -15.701], [-7.547, 9.261, -15.734], [-11.354, 7.345, -14.238], [1.069, 3.85, -13.953], [-5.154, 5.615, -14.281], [0.433, 6.497, -13.944], [-5.742, 8.219, -13.992], [-7.916, 5.161, -14.403], [-6.364, 10.866, -14.098], [-1.116, 0.764, -14.216], [-3.014, 8.67, -14.013], [-9.173, 10.364, -13.924], [-1.739, 3.401, -14.046], [-4.546, 2.977, -13.982], [-8.566, 7.729, -13.923], [-2.317, 6.052, -13.884], [-4.533, 10.048, -12.463], [-0.582, 4.838, -12.295], [-12.516, 5.994, -12.395], [-3.835, 4.784, -12.34], [-7.309, 9.314, -12.266], [-10.437, 8.646, -12.166], [-6.834, 6.324, -12.266], [-2.401, 1.711, -12.117], [-1.556, 7.828, -12.026], [-6.66, 9.288, -9.837], [-8.645, 4.431, -9.827], [-8.589, 11.173, -9.776], [-0.061, 4.485, -9.728], [-4.246, 4.546, -9.721], [2.332, 3.346, -9.622], [-2.065, 9.145, -9.634], [-2.177, 2.905, -9.594], [-6.553, 7.707, -7.679], [-10.742, 7.724, -7.613], [-8.638, 6.084, -7.644], [-0.054, 6.064, -7.586], [-4.377, 6.168, -7.591], [-2.164, 7.612, -7.529], [-12.952, 6.262, -7.474], [-2.215, 1.429, -7.474], [-8.672, 4.599, -5.42], [-4.336, 4.599, -5.42], [-8.672, 10.731, -5.42], [0.0, 4.599, -5.42], [-6.504, 9.198, -5.42], [-6.504, 3.066, -5.42], [-10.84, 9.198, -5.42], [-2.168, 3.066, -5.42], [-6.504, 7.665, -3.252], [-2.168, 7.665, -3.252], [-10.84, 7.665, -3.252], [-2.168, 1.533, -3.252], [-8.672, 6.132, -3.252], [-4.336, 6.132, -3.252], [0.0, 0.0, -3.252], [0.0, 6.132, -3.252], [-8.672, 4.599, -1.084], [-4.336, 4.599, -1.084], [-8.672, 10.731, -1.084], [0.0, 4.599, -1.084], [-6.504, 9.198, -1.084], [-6.504, 3.066, -1.084], [-10.84, 9.198, -1.084], [-2.168, 3.066, -1.084], [-6.504, 7.665, 1.084], [-2.168, 7.665, 1.084], [-10.84, 7.665, 1.084], [-2.168, 1.533, 1.084], [-8.672, 6.132, 1.084], [-4.336, 6.132, 1.084], [-13.008, 6.132, 1.084], [0.0, 6.132, 1.084], [-8.672, 4.599, 3.252], [-4.336, 4.599, 3.252], [-8.672, 10.731, 3.252], [0.0, 4.599, 3.252], [-6.504, 9.198, 3.252], [-6.504, 3.066, 3.252], [2.168, 3.066, 3.252], [-2.168, 3.066, 3.252], [-6.504, 7.665, 5.42], [-2.168, 7.665, 5.42], [-10.84, 7.665, 5.42], [-2.168, 1.533, 5.42], [-8.672, 6.132, 5.42], [-4.336, 6.132, 5.42], [-13.008, 6.132, 5.42], [0.0, 6.132, 5.42], [2.069, 3.136, 7.514], [-8.6, 4.582, 7.548], [-6.479, 9.254, 7.552], [-4.298, 4.536, 7.573], [-8.717, 10.71, 7.585], [-0.056, 4.686, 7.642], [-2.13, 9.124, 7.647], [-2.127, 2.974, 7.678], [-8.613, 6.337, 9.507], [-10.932, 7.537, 9.498], [4.12, 6.183, 9.7], [-6.359, 7.692, 9.692], [-4.233, 6.062, 9.733], [-2.101, 7.616, 9.866], [0.201, 6.149, 9.925], [-2.159, 1.784, 10.046], [2.002, 2.913, 11.59], [-6.464, 9.483, 11.62], [-8.734, 4.982, 11.715], [-8.844, 10.576, 11.795], [-2.451, 9.355, 11.834], [-0.177, 4.331, 11.881], [-4.555, 4.613, 12.05], [-1.63, 1.466, 14.169], [-11.226, 7.641, 14.091], [-2.138, 6.397, 14.104], [-6.013, 8.871, 14.208], [-8.297, 5.702, 14.282], [-5.298, 5.901, 14.243], [-4.265, 3.156, 14.443], [-2.852, 9.152, 14.303], [0.938, 4.582, 14.304], [-8.999, 10.82, 14.414], [-4.098, 7.563, 15.883], [2.105, 5.858, 16.158], [-10.338, 9.343, 15.989], [-4.721, 10.203, 16.174], [-2.847, 2.332, 16.358], [-9.687, 6.721, 16.058], [-3.467, 4.968, 16.05], [-6.882, 7.095, 15.961], [-0.038, 2.758, 15.976], [-12.446, 6.277, 16.139], [-1.303, 7.991, 16.214], [-6.264, 4.49, 16.134], [-7.505, 9.761, 16.174], [-0.698, 5.372, 16.072], [-8.645, 8.177, 17.775], [-10.74, 5.258, 17.676], [-5.869, 8.469, 17.789], [-3.091, 8.993, 17.719], [-1.65, 4.02, 17.835], [-5.122, 6.146, 17.824], [-9.31, 10.725, 17.744], [-0.982, 1.338, 17.768], [0.326, 6.744, 17.767], [-2.528, 6.371, 17.863], [-11.297, 7.964, 17.864], [0.961, 4.14, 17.863], [-7.876, 5.76, 17.783], [-4.537, 3.62, 17.793], [-12.435, 6.263, 19.46], [-0.044, 2.754, 19.792], [-0.69, 5.386, 19.81], [-6.287, 4.511, 19.488], [-1.309, 8.012, 19.422], [-6.88, 7.136, 19.777], [-7.494, 9.766, 19.497], [2.126, 5.827, 19.455], [-2.85, 2.329, 19.414], [-3.473, 4.956, 19.802], [-4.725, 10.203, 19.399], [-4.113, 7.583, 19.727], [-9.661, 6.7, 19.642], [-10.283, 9.332, 19.775], [0.543, 7.119, 21.374], [-4.713, 3.227, 21.378], [-5.288, 5.89, 21.362], [-6.463, 11.235, 21.382], [-5.699, 8.926, 21.363], [-11.457, 7.556, 21.377], [1.157, 4.482, 21.371], [-1.268, 1.045, 21.386], [-1.908, 3.638, 21.356], [-2.268, 6.72, 21.361], [-8.135, 5.392, 21.376], [-2.925, 9.251, 21.382], [-8.536, 8.317, 21.332], [-9.037, 11.04, 21.39], [2.114, 5.823, 23.354], [-2.852, 2.322, 23.348], [-3.467, 4.946, 22.928], [-4.714, 10.199, 23.384], [-4.114, 7.578, 22.982], [-9.661, 6.703, 23.093], [-10.284, 9.33, 22.955], [-0.689, 5.392, 22.934], [-1.3, 8.017, 23.344], [-6.28, 4.512, 23.315], [-7.501, 9.764, 23.229], [-6.891, 7.139, 22.926], [-12.464, 6.268, 23.373], [-0.054, 2.757, 22.958], [-2.517, 6.304, 24.898], [-3.111, 8.927, 24.952], [-7.854, 5.868, 24.934], [-9.326, 10.618, 24.949], [-8.639, 8.17, 24.943], [-1.018, 1.42, 24.963], [-1.629, 4.034, 24.908], [0.27, 6.717, 24.927], [-4.432, 3.63, 24.921], [-5.066, 6.191, 24.916], [-10.717, 5.25, 24.937], [-5.953, 8.437, 24.936], [-11.22, 7.996, 24.935], [0.887, 4.112, 24.931], [-0.685, 5.391, 26.847], [-1.29, 8.012, 26.538], [-6.272, 4.508, 26.517], [-7.498, 9.771, 26.646], [-6.869, 7.125, 26.907], [-12.459, 6.26, 26.529], [-0.084, 2.759, 26.903], [-3.458, 4.944, 26.816], [-4.08, 7.572, 26.861], [-4.716, 10.208, 26.491], [-10.321, 9.337, 26.908], [-9.689, 6.699, 26.775], [2.11, 5.824, 26.536], [-2.863, 2.319, 26.527]]}}], "notes_on_the_results": {"notes": ["at electron barriers under 0.20 eV the Fermi level is inside r²SCAN's own conduction band, whose electrons may hold the barrier up", "at hole barriers under −0.07 eV the Fermi level is inside r²SCAN's own valence band, whose holes may hold the barrier up", "the search could add or remove atoms at the chemical potentials given, as if from a reservoir, and the interface energy includes what that gained; had the two crystals been their only source, with pure elements left over, the same cells would give 1.59 J/m², or less if those elements reacted in turn", "the calculated gap is 0.2 to 0.4 eV narrower than the measured one"]}, "run_times": ["structure search with the learned potential PET-MAD, 6 runs (103 to 232 atoms): 566 to 1,260 s each on 16 vCPUs (AMD EPYC).", "r²SCAN relaxation in our DFT code, 2 runs (154 to 171 atoms): 378 to 503 s each on 16 vCPUs (AMD EPYC, Intel Xeon).", "r²SCAN single point in our DFT code (171 atoms): 879 s on 60 vCPUs (Intel Xeon).", "r²SCAN relaxation in our DFT code, 2 runs (205 to 232 atoms): 697 to 784 s each on 60 vCPUs (Intel Xeon).", "r²SCAN single point in our DFT code, 2 runs (205 to 232 atoms): 223 to 370 s each on 60 vCPUs (AMD EPYC, Intel Xeon).", "r²SCAN single point in our DFT code (154 atoms): 200 s on 16 vCPUs (Intel Xeon)."]}